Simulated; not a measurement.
{"material": "amorphous SiO₂/largely crystalline HfO₂ with an oxide layer of 75% Ba and 25% V", "family": "dipole layers between amorphous silica and largely crystalline hafnia", "design": {"dopant": "V", "codopant": "Ba", "share": 75}, "added_cations_1e14_per_cm2": {"Ba": 5.44, "V": 1.81}, "method": "Learned potentials made this structure. NEP89 quenched the two films, and PET-MAD relaxed them, and then, with every mass set to 25 u, melted the middle of the stack at 5000 K, held it at 3200 K for 4.5 ps, cooled it to 1400 K in 9 ps and then to 100 K, and relaxed it. r²SCAN at 500 eV (PAW, Γ point, dipole correction) then relaxed it for up to 12 steps, towards 0.12 eV/Å. Atoms tagged 0 stayed where the potentials put them, and those tagged 2 moved as one body. The undoped stacks' and crystalline oxides' values were calculated beforehand in the DFT code, with the same PAW files. A threshold shift is the vacuum step of a blank, which is the same stack with a layer of HfO₂, less this stack's.", "check_against_measurements": "This method missed its check: for six elements, differences between mean shifts were 0.32 V off, where 0.25 was allowed and predicting no change gives 0.44. That supports a large change's direction, and not its size. The other quantities are unchecked. No measured shift was compared for Ba. No measured shift was compared for V.", "limits": "There is no silicon channel, gate metal or fixed charge, and the layer was put at the interface by hand. The potentials have no explicit long-range electrostatics. PET-MAD's energies favour large dipoles more than r²SCAN's do, so it probably exaggerates differences between layers. The slab's free faces can set its gap. The melt's height is fixed by an assumed volume for each oxide, which the added thickness mostly repeats.", "note": "This is one small glass. Its step scatters from glass to glass by 0.6 to 1.2 V, depending on the layer, so only the mean of many is a prediction. A state's shares are as the DFT code divides it among the atoms, and another division would give other shares.", "zero_of_the_shifts": "The blank only adds HfO₂ to HfO₂, which should shift nothing, yet its vacuum step lies 0.26 ± 0.05 V from that of the stack with no layer, for an unknown cause. So the zero of these shifts is unsure by about that much, and those from the blank were mostly more negative than the measured ones.", "threshold_shift_of_all_cells_V": {"mean": -1.229, "standard_error": 0.091, "cells": 128, "mean_from_the_stack_with_no_layer": -0.965}, "r2SCAN": {"vacuum_step_hafnia_less_silica_eV": -0.896, "slab_gap_eV": 2.361, "highest_filled_state_shares": {"Si": 0.03, "O": 0.94, "Hf": 0.0, "Ba": 0.02, "V": 0.0}, "lowest_empty_state_shares": {"Si": 0.01, "O": 0.28, "Hf": 0.0, "Ba": 0.01, "V": 0.69}, "threshold_shift_V": -1.079, "largest_force_left_eV_per_angstrom": 0.119, "dopants": {"Ba": {"effective_coordination_number": 5.12, "oxygen_bond_angstrom": 2.664, "share_of_its_oxygens_on_Si": 0.52, "share_of_its_oxygens_on_Hf": 0.41}, "V": {"effective_coordination_number": 3.74, "oxygen_bond_angstrom": 1.723, "share_of_its_oxygens_on_Si": 0.25, "share_of_its_oxygens_on_Hf": 0.25}}, "Si_O_Si_bridges": 43, "oxygens_on_one_Si": 10, "O_O_bonds": 0}, "structure_from_the_learned_potentials": {"cell_angstrom": [10.5, 10.5, 30.0], "elements": "Si Si O O O Si O Si Si O O Si O O Si O O O O O O Si O O Si Si Si Si O O O Si O O O O Si O Si O O O O O Si O O O Si O O Si O Si O O Si O O O Si O Si O O O O O Si O Si O O O O Hf O Hf O Hf O O Hf O Hf Hf O O Hf O O O Hf O Hf O Hf O O O Hf O Hf O Hf Hf O Hf O O O O O O O O O O O O Hf O O O O Hf Hf O O Hf O O O Hf Hf Hf O Hf O O Hf O O O O O Ba Ba O Ba O Ba Ba O V O V Ba O O O O O", "tags": "0110110001000111101101101011110110011101111111001001001110100000110001002121111122221222211212122111112211122121112121212212121212222122211122111111111111111111111", "positions_angstrom": [[5.265, 9.789, 6.301], [7.554, 5.777, 9.381], [0.989, 5.323, 13.924], [4.364, 3.748, 6.706], [8.64, 5.211, 10.483], [1.763, 5.614, 12.47], [2.082, 4.79, 7.357], [4.171, 7.804, 8.315], [0.012, 1.104, 7.028], [2.982, 4.583, 12.858], [4.382, 6.175, 8.034], [0.307, 8.926, 6.037], [2.952, 1.602, 7.511], [8.148, 1.018, 12.181], [8.127, 9.888, 12.553], [4.231, 8.214, 14.293], [5.038, 7.224, 12.079], [5.263, 8.869, 7.679], [0.952, 8.462, 15.194], [6.893, 9.137, 11.824], [6.665, 4.502, 8.827], [2.805, 9.448, 10.547], [1.787, 2.919, 9.281], [0.81, 10.486, 6.14], [1.432, 9.962, 14.916], [8.231, 9.89, 6.274], [10.154, 9.373, 10.693], [6.632, 7.452, 11.783], [2.416, 7.101, 12.436], [1.384, 0.214, 13.52], [0.596, 0.721, 8.526], [4.431, 9.211, 15.598], [9.804, 2.923, 11.117], [3.448, 6.298, 5.666], [4.139, 8.991, 5.375], [7.577, 6.83, 12.871], [2.387, 4.462, 14.487], [7.713, 2.185, 9.72], [2.056, 1.378, 8.844], [1.232, 9.109, 10.583], [9.408, 8.245, 9.826], [9.611, 0.353, 10.298], [6.737, 6.91, 10.222], [5.646, 10.317, 15.513], [10.038, 4.437, 10.434], [3.177, 5.176, 15.641], [1.498, 8.148, 5.246], [10.365, 4.466, 8.833], [8.777, 1.647, 10.779], [6.758, 9.815, 5.615], [2.825, 8.132, 7.456], [6.325, 3.12, 9.68], [8.307, 6.558, 8.126], [2.994, 7.885, 5.849], [3.716, 8.334, 9.777], [2.871, 0.487, 9.955], [3.795, 7.969, 12.742], [8.932, 0.849, 6.665], [9.561, 9.173, 12.186], [9.318, 9.075, 5.348], [3.603, 5.219, 6.926], [0.397, 2.699, 6.918], [4.455, 2.186, 7.313], [5.073, 0.924, 6.476], [5.723, 3.256, 11.122], [0.734, 5.207, 11.278], [5.297, 2.321, 8.712], [10.45, 8.149, 7.455], [1.056, 3.74, 8.027], [3.494, 9.426, 12.026], [9.045, 8.014, 8.285], [8.076, 9.159, 7.707], [1.992, 5.672, 24.694], [5.425, 7.083, 20.829], [8.988, 5.672, 24.691], [8.854, 8.534, 19.369], [7.249, 7.319, 18.955], [3.741, 5.783, 20.481], [5.405, 2.959, 14.708], [7.0, 0.511, 20.598], [8.981, 2.863, 24.75], [1.986, 0.422, 24.7], [0.239, 1.714, 24.328], [0.242, 0.46, 22.745], [10.294, 1.118, 17.595], [8.994, 9.551, 23.231], [8.992, 0.424, 24.702], [0.238, 3.187, 22.942], [3.74, 6.962, 24.327], [8.574, 10.359, 16.948], [5.564, 4.508, 21.023], [5.489, 8.112, 24.754], [7.224, 6.027, 20.625], [5.485, 0.422, 24.687], [0.235, 6.104, 20.523], [7.247, 0.455, 22.744], [1.99, 4.3, 23.223], [10.258, 7.251, 18.823], [7.528, 2.286, 19.856], [2.162, 1.605, 20.57], [5.718, 3.319, 19.319], [10.494, 10.001, 18.895], [8.985, 4.298, 23.225], [7.226, 5.708, 22.745], [8.956, 3.598, 19.153], [3.662, 0.208, 20.617], [10.257, 2.089, 19.785], [5.482, 4.302, 23.227], [1.992, 2.864, 24.751], [2.069, 6.886, 20.304], [1.99, 8.114, 24.753], [7.641, 4.38, 15.405], [1.929, 9.659, 21.137], [8.966, 4.658, 21.028], [7.244, 8.433, 22.942], [5.974, 2.981, 17.316], [5.485, 5.67, 24.705], [8.946, 10.026, 21.007], [3.728, 0.453, 22.739], [1.976, 4.504, 21.13], [5.49, 9.544, 23.224], [5.482, 2.862, 24.751], [1.539, 2.126, 17.85], [3.741, 8.429, 22.934], [9.204, 2.743, 17.372], [3.734, 1.713, 24.321], [1.772, 3.246, 19.494], [3.737, 3.176, 22.926], [5.451, 9.71, 21.129], [7.239, 6.962, 24.329], [0.242, 8.433, 22.932], [0.244, 5.71, 22.74], [7.232, 3.182, 22.932], [0.397, 0.401, 20.68], [0.242, 6.966, 24.323], [1.991, 9.55, 23.225], [3.744, 5.706, 22.743], [5.376, 8.286, 19.126], [8.247, 9.788, 14.152], [4.302, 6.578, 18.692], [7.235, 1.716, 24.323], [8.995, 8.112, 24.754], [7.239, 4.732, 18.99], [7.724, 1.602, 15.224], [2.086, 2.913, 14.651], [7.356, 8.288, 16.022], [4.161, 2.091, 12.538], [10.172, 2.123, 14.054], [0.286, 4.625, 19.085], [5.529, 5.936, 16.214], [3.686, 3.928, 19.134], [3.635, 2.004, 16.498], [2.019, 7.889, 17.736], [5.142, 1.553, 20.11], [6.814, 2.948, 15.669], [7.057, 9.779, 19.084], [7.469, 9.909, 15.757], [9.369, 7.052, 14.52], [3.801, 9.586, 19.022], [4.723, 8.315, 16.888], [0.593, 0.479, 15.93], [8.925, 7.268, 20.953], [3.018, 10.047, 15.643]]}, "structure_after_r2SCAN": {"cell_angstrom": [10.5, 10.5, 30.0], "elements": "Si Si O O O Si O Si Si O O Si O O Si O O O O O O Si O O Si Si Si Si O O O Si O O O O Si O Si O O O O O Si O O O Si O O Si O Si O O Si O O O Si O Si O O O O O Si O Si O O O O Hf O Hf O Hf O O Hf O Hf Hf O O Hf O O O Hf O Hf O Hf O O O Hf O Hf O Hf Hf O Hf O O O O O O O O O O O O Hf O O O O Hf Hf O O Hf O O O Hf Hf Hf O Hf O O Hf O O O O O Ba Ba O Ba O Ba Ba O V O V Ba O O O O O", "tags": "0110110001000111101101101011110110011101111111001001001110100000110001002121111122221222211212122111112211122121112121212212121212222122211122111111111111111111111", "positions_angstrom": [[5.265, 9.789, 6.301], [7.502, 5.801, 9.37], [0.627, 5.573, 13.89], [4.364, 3.748, 6.706], [8.585, 5.245, 10.467], [1.53, 5.694, 12.505], [2.082, 4.79, 7.357], [4.171, 7.804, 8.315], [0.012, 1.104, 7.028], [2.632, 4.598, 13.057], [4.382, 6.175, 8.034], [0.307, 8.926, 6.037], [2.952, 1.602, 7.511], [8.001, 0.999, 12.106], [7.931, 9.871, 12.518], [3.748, 8.154, 14.402], [4.912, 7.289, 12.188], [5.263, 8.869, 7.679], [0.29, 8.401, 15.349], [6.745, 9.127, 11.706], [6.665, 4.502, 8.827], [2.74, 9.449, 10.562], [1.798, 2.922, 9.276], [0.81, 10.486, 6.14], [0.761, 9.904, 15.074], [8.231, 9.89, 6.274], [10.072, 9.377, 10.753], [6.479, 7.462, 11.728], [2.282, 7.112, 12.353], [0.708, 0.188, 13.702], [0.596, 0.721, 8.526], [3.8, 9.173, 15.704], [9.713, 2.937, 11.107], [3.448, 6.298, 5.666], [4.139, 8.991, 5.375], [7.472, 6.797, 12.738], [1.814, 4.536, 14.588], [7.696, 2.169, 9.658], [2.056, 1.378, 8.844], [1.16, 9.136, 10.63], [9.377, 8.255, 9.829], [9.598, 0.367, 10.311], [6.572, 6.889, 10.166], [4.991, 10.291, 15.533], [9.966, 4.441, 10.419], [2.561, 5.122, 15.837], [1.498, 8.148, 5.246], [10.365, 4.466, 8.833], [8.724, 1.64, 10.757], [6.758, 9.815, 5.615], [2.825, 8.132, 7.456], [6.334, 3.121, 9.666], [8.307, 6.558, 8.126], [2.994, 7.885, 5.849], [3.675, 8.358, 9.771], [2.841, 0.488, 9.968], [3.605, 7.984, 12.793], [8.932, 0.849, 6.665], [9.374, 9.168, 12.2], [9.318, 9.075, 5.348], [3.603, 5.219, 6.926], [0.397, 2.699, 6.918], [4.455, 2.186, 7.313], [5.073, 0.924, 6.476], [5.75, 3.272, 11.116], [0.652, 5.214, 11.238], [5.297, 2.321, 8.712], [10.45, 8.149, 7.455], [1.056, 3.74, 8.027], [3.364, 9.45, 12.07], [9.045, 8.014, 8.285], [8.076, 9.159, 7.707], [0.962, 5.638, 24.818], [4.45, 7.045, 20.959], [7.958, 5.638, 24.815], [7.876, 8.495, 19.499], [6.267, 7.279, 19.057], [2.755, 5.767, 20.599], [4.65, 2.92, 14.842], [6.001, 0.476, 20.729], [7.951, 2.828, 24.874], [0.957, 0.387, 24.824], [-0.791, 1.679, 24.452], [-0.787, 0.426, 22.869], [9.416, 1.072, 17.706], [7.964, 9.517, 23.355], [7.963, 0.389, 24.826], [-0.792, 3.152, 23.066], [2.71, 6.928, 24.451], [7.776, 10.247, 16.973], [4.566, 4.465, 21.144], [4.46, 8.078, 24.878], [6.227, 5.98, 20.749], [4.455, 0.387, 24.811], [-0.763, 6.051, 20.646], [6.218, 0.42, 22.868], [0.961, 4.265, 23.347], [9.287, 7.23, 18.953], [6.543, 2.268, 20.059], [1.175, 1.57, 20.632], [4.727, 3.259, 19.448], [9.528, 9.983, 19.03], [7.955, 4.263, 23.349], [6.196, 5.674, 22.868], [7.962, 3.534, 19.268], [2.653, 0.178, 20.741], [9.303, 2.058, 19.87], [4.453, 4.267, 23.351], [0.962, 2.83, 24.875], [1.066, 6.854, 20.476], [0.96, 8.08, 24.876], [6.816, 4.322, 15.642], [0.917, 9.641, 21.261], [7.96, 4.608, 21.145], [6.214, 8.398, 23.066], [5.088, 2.853, 17.464], [4.455, 5.636, 24.829], [7.946, 9.988, 21.134], [2.698, 0.418, 22.863], [0.938, 4.468, 21.244], [4.461, 9.509, 23.347], [4.452, 2.828, 24.875], [0.582, 2.206, 17.9], [2.711, 8.394, 23.058], [8.19, 2.615, 17.51], [2.705, 1.678, 24.444], [0.792, 3.24, 19.588], [2.707, 3.142, 23.05], [4.445, 9.663, 21.236], [6.209, 6.927, 24.452], [-0.787, 8.398, 23.056], [-0.786, 5.675, 22.864], [6.202, 3.148, 23.056], [-0.606, 0.384, 20.814], [-0.787, 6.931, 24.446], [0.962, 9.516, 23.349], [2.714, 5.671, 22.867], [4.423, 8.312, 19.277], [7.807, 9.837, 14.122], [3.28, 6.629, 18.835], [6.206, 1.681, 24.447], [7.965, 8.078, 24.878], [6.239, 4.693, 19.096], [6.958, 1.564, 15.252], [1.258, 3.057, 14.723], [6.628, 8.252, 15.805], [4.001, 2.312, 12.469], [9.497, 2.054, 14.197], [-0.73, 4.595, 19.179], [4.847, 5.911, 16.616], [2.718, 3.927, 19.266], [2.709, 2.007, 16.525], [1.097, 7.938, 17.925], [4.152, 1.499, 20.22], [6.03, 2.861, 15.843], [6.101, 9.769, 19.201], [6.802, 9.887, 15.653], [8.82, 6.937, 14.711], [2.81, 9.574, 19.136], [4.051, 8.363, 17.061], [-0.093, 0.38, 16.13], [7.92, 7.228, 21.074], [2.366, 9.965, 15.731]]}, "run_times": ["melt and quench of 2 cells with the learned potential PET-MAD, 64 runs (163 atoms): 2,195 to 5,053 s each on 4 vCPUs (AMD EPYC, Intel Xeon).", "r²SCAN relaxation, 128 runs (163 atoms): 127 to 901 s each on 16 vCPUs (AMD EPYC, Intel Xeon).", "HSE06 single point, 4 runs (163 atoms): 440 to 866 s each on 16 vCPUs (AMD EPYC, Intel Xeon)."]}